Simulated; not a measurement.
{"formula": "Sr2MnHfO6", "space_group": "Fm-3m", "property": "band gap", "method": {"name": "HSE06, without phonons or spin–orbit coupling, but for the values that name the coupling", "program": "dft", "known_error": "In our tests on 44 magnetic insulators of 3d metals, HSE06 missed the measured gap, mostly an edge of absorption, by 0.7 eV on average, and was usually too wide."}, "notes": ["Whether the gap is direct is judged in the zone of the magnetic cell, which is twice as large as the crystal's primitive cell and folds its bands.", "Excitations within a partly filled d shell can absorb light far below this gap.", "That is with the moments along c, and is only an estimate, since a magnet's band edges may be other states in the two methods.", "The remaining notes are on the crystal's structure and ground state.", "r²SCAN+U can choose the wrong magnetic order, or give one to a crystal that really has none."], "caution": "The crystal's structure or ground state is in some doubt; see the notes after the results.", "values": {"band_gap_eV": 3.46, "gap_type": "direct", "least_direct_gap_eV": 3.46, "band_gap_with_spin_orbit_eV": 3.46, "sizes_of_the_largest_moments_within_atomic_spheres_μB": {"Mn": 2.59}}, "structure": {"cell": {"a": 7.893}, "sites": [["Sr", "8c", 0.25, 0.25, 0.25], ["Mn", "4a", 0, 0, 0], ["Hf", "4b", 0.5, 0.5, 0.5], ["O", "24e", 0.2402, 0, 0]], "relaxed_in": "r²SCAN+U (U = 1.7 eV on Mn)", "starting_structure": "a guess, made by putting other elements into a known structure and scaling its cell"}, "ground_state": {"method": "r²SCAN+U", "program": "dft", "energy_above_hull_meV_per_atom": 0, "band_gap_eV": 2.32, "band_gap_with_spin_orbit_eV": 2.32, "magnetic_order": "antiferromagnetic"}, "notes_on_the_results": {"notes": ["Spin–orbit coupling doesn't change the gap in r²SCAN+U on this structure, and so is taken not to change HSE06's.", "The remaining notes are on the crystal's structure and ground state.", "In rougher runs, whose k-points may differ, another magnetic order lies only 0.1 meV per Mn above the one that is given, and has a gap in r²SCAN+U that is about 0.4 eV wider."]}, "run_times": {"this_property": ["HSE06 single point (20 atoms, 32 k-points, spin-polarised): 29 s on 16 vCPUs (Intel Xeon)."]}}